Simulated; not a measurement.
{"formula": "La3Pt2Ga9", "space_group": "Immm", "property": "optical response and colour of a metal", "method": {"name": "r²SCAN", "program": "dft", "known_error": "In our tests on 21 metals, its reflectance near 633 nm missed the measured one by 4 percentage points in the median, but by 19 to 28 in copper, TiN and AuAl₂, and in an earlier test by 38 in VN."}, "notes": ["The spectrum is that of independent particles, without local fields or spin–orbit coupling. The free electrons' damping isn't calculated, but taken as 0.1 eV. The transitions between bands are smeared by 0.1 eV, and their lifetimes, which would smooth peaks and dips, are left out.", "A reflectance is a flat surface's at normal incidence, and the colour is that of its mirror reflection in daylight. They and ε are means over polarisations. The film is free-standing and has that mean ε, and the sunlight is AM1.5G. The sphere is far smaller than the wavelength, and a value for a range is a mean over photon energy.", "r²SCAN misplaces the f levels of La, so the transitions from or to them are unreliable.", "The lowest plasmon is taken as the first energy at which ε₁ rises through zero with an ε₂ under 2, or under 5 if that zero is sharp. The strongest peak of energy loss can lie far higher. Over 8 eV ε₁ often grazes zero, so the plasmon can be many eV wide, and another zero could have counted. Its energy hasn't been tested against measurement."], "values": {"unscreened_plasma_energy_of_free_electrons_eV": 3.47, "least_unscreened_plasma_energy_over_polarisations_eV": 2.54, "polarisation_of_plasmon_and_onset": "along a", "lowest_plasmon_eV": 13.86, "interband_onset_eV": null, "reflectance_percent": {"450 nm": 55, "550 nm": 60, "633 nm": 59, "650 nm": 59}, "permittivity_at_633_nm": {"ε1": 1.5, "ε2": 26}, "interband_ε2": {"0.5 eV": 53, "0.75 eV": 41, "1 eV": 40, "1.25 eV": 34, "1.5 eV": 29, "2 eV": 27, "3 eV": 14, "5 eV": 9.7}, "colour_CIELAB": {"L*": 81, "a*": -1, "b*": 4, "C*": 4}, "sunlight_absorbed_by_an_opaque_piece_percent": 40, "daylight_through_a_10_nm_film_percent": 18, "width_of_hyperbolic_range_eV": 0.0, "absorption_of_a_small_sphere_in_water_um2_per_um3": {"400 to 700 nm": 14, "700 to 1350 nm": 4.0}, "mean_interband_ε2_from_800_to_2500_nm": 38}, "structure": {"cell": {"a": 4.339, "b": 10.156, "c": 12.645}, "sites": [["La", "2a", 0, 0, 0], ["La", "4i", 0, 0, 0.3216], ["Pt", "4h", 0, 0.2313, 0.5], ["Ga", "2d", 0.5, 0, 0.5], ["Ga", "8l", 0, 0.2761, 0.1273], ["Ga", "8l", 0, 0.3701, 0.3313]], "relaxed_in": "r²SCAN", "starting_structure": "a calculated one from the Alexandria database"}, "ground_state": {"method": "r²SCAN", "program": "dft", "energy_above_hull_meV_per_atom": 90, "magnetic_order": "none"}, "notes_on_the_results": {"notes": ["The free electrons' plasma energy is 3.47 eV (4.0 along a, 3.7 along b and 2.5 along c). The plasmon is given for light polarised along a, where the crystal conducts best. That polarisation's ε₁ first rises through zero at 0.86 eV, but with an ε₂ of 27 that is too damped to count as a plasmon. The lowest zero that is sharp, or has little loss, is the plasmon at 13.86 eV.", "For light polarised along a, the ε₂ of the transitions between bands is already over 1 at 0.3 eV, the lowest energy that is looked at, so no onset is given. A clear window, in which it stays under 1 just above the plasmon, is looked for only where the plasmon lies under 5 eV.", "At 633 nm, by axis, ε is 5.0 + 29i along a, −6.3 + 18i along b and 5.8 + 33i along c. Depending on the polarisation, it reflects 57% along a, 60% along b and 59% along c, a contrast of 3 points.", "The absorption of a small sphere of it in water has no strong, clear peak between 0.5 and 5 eV, but rises to 56 μm² per μm³ by 5 eV. The sphere's plasmon needs ε₁ near −3.5 and a small ε₂.", "From 0.32 eV to 2.19 eV, ε₁ is negative for one polarisation and positive for another, and that is the widest of several such stretches. But to count as hyperbolic it has to be larger in size than ε₂ in both, and no such range is 0.05 eV wide. Within that stretch it comes nearest at 0.60 eV, where ε is −21 + 40i along a, −24 + 63i along b and 22 + 43i along c."]}, "run_times": {"this_property": ["r²SCAN single point with independent-particle optics (14 atoms, 288 k-points, 144-point k-mesh for the optics, 221 bands, k·p interpolation between the k-points): 98 s on 16 vCPUs (Intel Xeon)."]}}